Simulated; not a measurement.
{"formula": "Ba2AuScO6", "space_group": "Fm-3m", "property": "band gap under pressure", "method": {"name": "r²SCAN, from cells of slightly less and more volume with the shape and atoms relaxed, at 0 K", "program": "dft", "known_error": "In our tests of r²SCAN on nine mostly stiff crystals without moments, the gap's dE/d ln V was on average 1.0 eV from the measured one and its dE/dP 7 meV per GPa, though a soft crystal's error per GPa can be many times that."}, "notes": ["The slopes leave out spin–orbit coupling, which can change them.", "The remaining notes are on the crystal's structure and ground state.", "In our tests on compounds of Rh, Ir, Pd, Pt or Au with oxygen or a halogen, the gap in r²SCAN was typically 30 to 50% narrower than HSE06's, which may itself be too wide."], "structure": {"cell": {"a": 8.189}, "sites": [["Ba", "8c", 0.25, 0.25, 0.25], ["Au", "4a", 0, 0, 0], ["Sc", "4b", 0.5, 0.5, 0.5], ["O", "24e", 0.2449, 0, 0]], "relaxed_in": "r²SCAN", "starting_structure": "a calculated one from the Open Quantum Materials Database"}, "values": {"gap_slope_with_pressure_meV_per_GPa": 22.5, "gap_slope_with_log_volume_eV": -3.4, "least_direct_gap_slope_with_log_volume_eV": -3.4, "hydrostatic_bulk_modulus_GPa": 151}, "ground_state": {"method": "r²SCAN", "program": "dft", "energy_above_hull_meV_per_atom": 1, "band_gap_eV": 1.73, "band_gap_with_spin_orbit_eV": 1.66, "magnetic_order": "none"}, "notes_on_the_results": {"notes": ["With 2% less and more volume (steps of 0.02 in ln V), and the shape and atoms relaxed, the pressure changes by +3.16 and −2.88 GPa, which is a bulk modulus of 151 GPa.", "The r²SCAN gap changes by +68 meV when squeezed and by −67 meV when stretched, so dE/d ln V is −3.40 eV and dE/dP is 22.5 meV per GPa.", "The gap stays direct, so the least direct gap has nearly the same slope."]}, "run_times": {"this_property": ["r²SCAN relaxation in a fixed cell, 3 runs (10 atoms, 7×7×7 k-mesh): from 13 s (2 steps) to 14 s (3 steps) on 4 vCPUs (AMD EPYC), summing to 41 s.", "r²SCAN single point with band energies, 3 runs (10 atoms, 4×4×4 k-mesh, bands at 23 k-points): 8 to 9 s each on 4 vCPUs (AMD EPYC), summing to 25 s.", "Together these used 4.4 vCPU-minutes."]}}